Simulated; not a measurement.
{"series": "Ions by the loss of Cp from MCp(NMe2)3, in the gas", "what_changes": "the central atom, M", "about": "These values are gathered from the members' own records, and the series may have further members that aren't given here. A pair of members is compared in the methods that have both. The methods disagree on it if two put it in opposite orders, each by more than any stated margin, and it's otherwise too close to tell if one is within that margin. Signs are counted likewise. A percentage is null where the mean size is within the margin. Agreement between methods doesn't show that they're right.", "quantities": [{"quantity": "the threshold at 0 K of dissociative attachment, with the electron on what is lost, in eV", "methods_and_checks": ["A threshold is the least energy that an electron has to bring for the parts at rest, with no barrier or resonance calculated, and a negative one means that the step gives out energy. Single points in PySCF, in a triple-zeta basis with diffuse functions (quadruple zeta for CCSD(T)), on ωB97X-D3(BJ) structures, with a shared spin–orbit shift and, unless the value is vertical, zero-point energy. A member may never have been made. Each ion has the lowest form that any start reached. Other isomers weren't searched for, and may lie lower. Thresholds of attachment aren't checked against measurements."], "members": [{"member": "e⁻ + TiCp(NMe2)3 → Ti(NMe2)3 + Cp⁻", "ωB97M-V": 1.49, "PBE0-D3(BJ)": 1.53, "r²SCAN-D4": 1.67, "B2GP-PLYP-D3(BJ)": 1.92}, {"member": "e⁻ + ZrCp(NMe2)3 → Zr(NMe2)3 + Cp⁻", "ωB97M-V": 2.41, "PBE0-D3(BJ)": 2.28, "r²SCAN-D4": 2.18, "B2GP-PLYP-D3(BJ)": 2.48}, {"member": "e⁻ + HfCp(NMe2)3 → Hf(NMe2)3 + Cp⁻", "ωB97M-V": 2.68, "PBE0-D3(BJ)": 2.49, "r²SCAN-D4": 2.43, "B2GP-PLYP-D3(BJ)": 2.68}], "agreement": {"margin": 0.05, "all methods": {"on_each_member's_sign": {"agree": 3, "disagree": 0}, "on_each_pair's_order": {"agree": 3, "disagree": 0}}, "PBE0-D3(BJ) against ωB97M-V": {"on_each_member's_sign": {"agree": 3, "disagree": 0}, "on_each_pair's_order": {"agree": 3, "disagree": 0}, "mean_difference": -0.0933, "mean_absolute_difference_as_percent_of_the_mean_size": 5.5, "mean_absolute_difference_in_changes_between_members_as_percent_of_their_mean_size": 19.3}, "r²SCAN-D4 against ωB97M-V": {"on_each_member's_sign": {"agree": 3, "disagree": 0}, "on_each_pair's_order": {"agree": 3, "disagree": 0}, "mean_difference": -0.1, "mean_absolute_difference_as_percent_of_the_mean_size": 10.0, "mean_absolute_difference_in_changes_between_members_as_percent_of_their_mean_size": 36.1}, "B2GP-PLYP-D3(BJ) against ωB97M-V": {"on_each_member's_sign": {"agree": 3, "disagree": 0}, "on_each_pair's_order": {"agree": 3, "disagree": 0}, "mean_difference": 0.167, "mean_absolute_difference_as_percent_of_the_mean_size": 7.6, "mean_absolute_difference_in_changes_between_members_as_percent_of_their_mean_size": 36.1}}}, {"quantity": "the threshold at 0 K of dissociative ionisation, in eV", "methods_and_checks": ["A threshold is the least energy that an electron has to bring for the parts at rest, with no barrier or resonance calculated, and a negative one means that the step gives out energy. Single points in PySCF, in a triple-zeta basis with diffuse functions (quadruple zeta for CCSD(T)), on ωB97X-D3(BJ) structures, with a shared spin–orbit shift and, unless the value is vertical, zero-point energy. A member may never have been made. Each ion has the lowest form that any start reached. Other isomers weren't searched for, and may lie lower. The check that follows covers only the members that are marked as within it. On 16 measured thresholds of dissociative ionisation (of halomethanes, three hydrides and three carbonyls), ωB97M-V is off by a mean of 0.25 eV (2.1%), which passes the limit of 3% that was set beforehand, as do its trends."], "members": [{"member": "e⁻ + TiCp(NMe2)3 → Ti(NMe2)3⁺ + Cp + 2 e⁻", "ωB97M-V": 9.03, "PBE0-D3(BJ)": 8.87, "r²SCAN-D4": 8.76, "B2GP-PLYP-D3(BJ)": 9.05}, {"member": "e⁻ + ZrCp(NMe2)3 → Zr(NMe2)3⁺ + Cp + 2 e⁻", "ωB97M-V": 9.36, "PBE0-D3(BJ)": 9.15, "r²SCAN-D4": 9.02, "B2GP-PLYP-D3(BJ)": 9.38}, {"member": "e⁻ + HfCp(NMe2)3 → Hf(NMe2)3⁺ + Cp + 2 e⁻", "ωB97M-V": 9.69, "PBE0-D3(BJ)": 9.46, "r²SCAN-D4": 9.37, "B2GP-PLYP-D3(BJ)": 9.69}], "agreement": {"margin": 0.05, "all methods": {"on_each_member's_sign": {"agree": 3, "disagree": 0}, "on_each_pair's_order": {"agree": 3, "disagree": 0}}, "PBE0-D3(BJ) against ωB97M-V": {"on_each_member's_sign": {"agree": 3, "disagree": 0}, "on_each_pair's_order": {"agree": 3, "disagree": 0}, "mean_difference": -0.2, "mean_absolute_difference_as_percent_of_the_mean_size": 2.1, "mean_absolute_difference_in_changes_between_members_as_percent_of_their_mean_size": 10.6}, "r²SCAN-D4 against ωB97M-V": {"on_each_member's_sign": {"agree": 3, "disagree": 0}, "on_each_pair's_order": {"agree": 3, "disagree": 0}, "mean_difference": -0.31, "mean_absolute_difference_as_percent_of_the_mean_size": 3.3, "mean_absolute_difference_in_changes_between_members_as_percent_of_their_mean_size": 10.6}, "B2GP-PLYP-D3(BJ) against ωB97M-V": {"on_each_member's_sign": {"agree": 3, "disagree": 0}, "on_each_pair's_order": {"agree": 3, "disagree": 0}, "mean_difference": 0.0133, "mean_absolute_difference_as_percent_of_the_mean_size": 0.1, "mean_absolute_difference_in_changes_between_members_as_percent_of_their_mean_size": 3.0}}}, {"quantity": "the threshold at 0 K of dissociative attachment, with the electron on what remains, in eV", "methods_and_checks": ["A threshold is the least energy that an electron has to bring for the parts at rest, with no barrier or resonance calculated, and a negative one means that the step gives out energy. Single points in PySCF, in a triple-zeta basis with diffuse functions (quadruple zeta for CCSD(T)), on ωB97X-D3(BJ) structures, with a shared spin–orbit shift and, unless the value is vertical, zero-point energy. A member may never have been made. Each ion has the lowest form that any start reached. Other isomers weren't searched for, and may lie lower. Thresholds of attachment aren't checked against measurements."], "members": [{"member": "e⁻ + TiCp(NMe2)3 → Ti(NMe2)3⁻ + Cp", "note": "The singlet of Ti(NMe2)3⁻ lies too close to its triplet to be sure of its spin.", "ωB97M-V": 3.23, "PBE0-D3(BJ)": 3.19, "r²SCAN-D4": 3.35, "B2GP-PLYP-D3(BJ)": 3.79}, {"member": "e⁻ + ZrCp(NMe2)3 → Zr(NMe2)3⁻ + Cp", "ωB97M-V": 4.12, "PBE0-D3(BJ)": 3.93, "r²SCAN-D4": 3.81, "B2GP-PLYP-D3(BJ)": 4.11}, {"member": "e⁻ + HfCp(NMe2)3 → Hf(NMe2)3⁻ + Cp", "ωB97M-V": 4.35, "PBE0-D3(BJ)": 4.12, "r²SCAN-D4": 4.04, "B2GP-PLYP-D3(BJ)": 4.31}], "agreement": {"margin": 0.05, "all methods": {"on_each_member's_sign": {"agree": 3, "disagree": 0}, "on_each_pair's_order": {"agree": 3, "disagree": 0}}, "PBE0-D3(BJ) against ωB97M-V": {"on_each_member's_sign": {"agree": 3, "disagree": 0}, "on_each_pair's_order": {"agree": 3, "disagree": 0}, "mean_difference": -0.153, "mean_absolute_difference_as_percent_of_the_mean_size": 3.9, "mean_absolute_difference_in_changes_between_members_as_percent_of_their_mean_size": 17.0}, "r²SCAN-D4 against ωB97M-V": {"on_each_member's_sign": {"agree": 3, "disagree": 0}, "on_each_pair's_order": {"agree": 3, "disagree": 0}, "mean_difference": -0.167, "mean_absolute_difference_as_percent_of_the_mean_size": 6.3, "mean_absolute_difference_in_changes_between_members_as_percent_of_their_mean_size": 38.4}, "B2GP-PLYP-D3(BJ) against ωB97M-V": {"on_each_member's_sign": {"agree": 3, "disagree": 0}, "on_each_pair's_order": {"agree": 3, "disagree": 0}, "mean_difference": 0.17, "mean_absolute_difference_as_percent_of_the_mean_size": 5.2, "mean_absolute_difference_in_changes_between_members_as_percent_of_their_mean_size": 53.6}}}]}